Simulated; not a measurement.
{"material": "Zn(0001) on ZrO₂(210) (polar orthorhombic hafnia structure)", "family": "metal films on oxides and halides", "design": {"metal": "Zn(0001)", "substrate": "o-ZrO2(210)"}, "interface": "Zn(0001) on ZrO₂(210) (polar orthorhombic hafnia structure)", "metal_structure": "hcp", "model": "A clean film on a clean face, at 0 K. It is strained to a common cell with at least six of its atoms to a layer, and never to a smaller one or a multiple of that, even where the two lattices match, so it usually meets the face at many different sites. The work of adhesion is the work to part them, or twice the metal's surface energy if that is less. The contact angle follows from it by the Young–Dupré equation.", "method": "r²SCAN+rVV10 with PAW at 450 eV, in the DFT code. The learned potential PET-MAD searched for the face's reconstruction and the film's placing, and DFT relaxed the lowest that it found, with the ceramic's lower half held and the film's outer layers rigid. There is no dipole correction. Each material's crystal and surface energy, and an insulator's band edges, were calculated once beforehand, and aren't among this design's timed runs.", "check_against_measurements": {"summary": "The work of adhesion was compared with published wetting, mostly read at second hand (Harding 1970, Ogino 1973, Li 1992, Gladkikh 2015, and others). Nearly all is of liquid drops, whose works were divided by 0.78, the median ratio of the liquids' measured tensions to the calculated surface energies. On 46 pairs, changes were 0.73 J/m² off, against 0.84 for predicting none, but changes of substrate alone were no better than predicting none, and Fe, Co and Ni on silica came out about 1 J/m² too low. So the least change is supported only for a change of metal. A single contact angle, fitted to all pairs, does better, at 0.60. Pairs that reacted in the laboratory were left out, though some are allowed here, such as Ti on MgO. The angle was not scored, and the height and the barrier are unchecked. Three pairs that were found later, on Y₂O₃ and BaTiO₃, were missed by 0.4 to 0.6 J/m², and leave those figures nearly as they are. Only 16 of the listed crystals were compared, so the rest are unchecked, as are films of Sb, Bi and compounds.", "properties": {"work of adhesion": {"bar": "missed, with an error in a change of 0.73 J/m² where at most 0.45 was allowed, and 73% of signs right where 80% were needed", "least_change_taken_as_resolved": "0.8 J/m²"}}, "failed": {"a work of adhesion's change between two substrates": "an error in a change of 0.68 J/m², against a bar of 0.45 and 0.60 for predicting no change"}}, "work_of_adhesion_J_per_m2": 0.79, "work_to_part_J_per_m2": 0.79, "work_to_part_before_sides_relax_J_per_m2": 1.34, "work_to_part_by_PET_MAD_J_per_m2": 0.72, "given_back_as_sides_relax_J_per_m2": {"film": 0.26, "ceramic": 0.28}, "contact_angle_degrees": 68, "metal_surface_energy_J_per_m2": 0.58, "ceramic_surface_energy_mean_of_both_faces_J_per_m2": 1.75, "first_layer_above_highest_ceramic_atom_angstrom": 2.18, "first_layer_to_nearest_ceramic_atom": {"Zn–O": {"least_angstrom": 2.02, "mean_angstrom": 2.92, "film_atoms": 10, "film_atoms_near_the_least": 3, "near_means_within_angstrom": 0.35}, "Zn–Zr": {"least_angstrom": 3.02, "mean_angstrom": 3.39, "film_atoms": 10, "film_atoms_near_the_least": 5, "near_means_within_angstrom": 0.35}}, "in_the_top_angstrom_of_a_cell_of_the_bare_face": "4 O and 2 Zr", "area_angstrom2": 58.0, "film_principal_strains": [0.0495, -0.0682], "angle_as_laid_between_film_shortest_in_plane_bond_and_face_shortest_repeat_degrees": 0.0, "k_mesh": [5, 2, 1], "electron_barrier_with_HSE06_edges_eV": 1.6, "ceramic_HSE06_gap_on_its_mesh_eV": 5.52, "barrier_range_over_the_middle_atoms_eV": 0.63, "barrier_definition": "The bulk's HSE06 conduction edge, lined up on the electrostatic potential at the slab's middle atoms, less the slab's r²SCAN+rVV10 Fermi level. The range is the span of those atoms' line-ups. That span is between single sites of a thin, relaxed slab, and isn't the mean's error. In 173 test designs the innermost atoms alone moved the mean by at most about 0.25 eV.", "bulk_HSE06_and_r2SCAN_edges_seconds_on_16_CPUs": 137, "crystals": ["ZrO₂ is indexed in Pca21, with a = 5.271 Å, b = 5.061 Å, c = 5.084 Å, as DFT relaxed it. It started from the Materials Project's entry mp-556605, which PET-MAD relaxed first."], "structure_relaxed_by_PET_MAD": {"cell_angstrom": [[0.0, 5.084, 0.0], [-11.413, 0.0, 0.0], [0.0, 0.0, 29.407]], "elements": ["O", "Zr", "Zr", "O", "O", "O", "O", "O", "O", "Zr", "Zr", "O", "O", "Zr", "Zr", "O", "O", "O", "O", "O", "O", "Zr", "Zr", "O", "O", "Zr", "Zr", "O", "O", "O", "O", "O", "O", "Zr", "Zr", "O", "O", "Zr", "Zr", "O", "O", "O", "O", "O", "O", "Zr", "Zr", "O", "Zn", "Zn", "Zn", "Zn", "Zn", "Zn", "Zn", "Zn", "Zn", "Zn", "Zn", "Zn", "Zn", "Zn", "Zn", "Zn", "Zn", "Zn", "Zn", "Zn", "Zn", "Zn", "Zn", "Zn", "Zn", "Zn", "Zn", "Zn", "Zn", "Zn", "Zn", "Zn", "Zn", "Zn", "Zn", "Zn", "Zn", "Zn", "Zn", "Zn"], "positions_angstrom": [[-1.14, 0.905, 5.537], [-11.19, 2.089, 6.309], [-5.427, 0.148, 6.143], [-6.975, 1.186, 5.5], [-3.834, 1.357, 6.306], [-3.708, 3.948, 6.546], [-9.582, 0.937, 6.485], [-9.53, 3.463, 6.622], [-6.193, 3.498, 6.89], [-7.883, 2.297, 6.917], [-2.206, 0.11, 7.046], [-0.918, 3.475, 7.254], [-5.745, 0.954, 7.963], [-4.341, 2.63, 7.973], [-9.827, 4.919, 8.22], [-0.275, 0.998, 8.043], [-8.247, 1.211, 8.626], [-8.144, 3.771, 8.846], [-2.832, 1.285, 8.72], [-2.765, 3.809, 9.026], [-10.61, 3.28, 9.332], [-1.084, 2.549, 9.271], [-6.64, 0.007, 9.559], [-5.507, 3.253, 9.575], [-10.083, 0.749, 10.341], [-8.915, 2.51, 10.353], [-3.006, 0.034, 10.597], [-4.895, 0.752, 10.594], [-1.355, 1.291, 10.911], [-1.235, 3.843, 11.182], [-7.378, 1.218, 11.091], [-7.299, 3.747, 11.28], [-3.778, 3.511, 11.857], [-5.634, 2.453, 11.634], [-11.129, 0.052, 11.936], [-9.848, 3.432, 12.006], [-3.116, 0.852, 12.696], [-1.899, 2.588, 12.739], [-7.545, 4.934, 12.908], [-9.304, 0.938, 13.064], [-5.91, 1.003, 13.258], [-5.903, 3.57, 13.385], [-0.365, 1.395, 13.333], [-0.346, 3.878, 13.705], [-8.457, 3.746, 14.349], [-10.092, 2.596, 13.912], [-4.336, 4.722, 13.742], [-2.954, 3.282, 14.363], [-7.89, 9.509, 16.124], [-7.929, 6.958, 16.874], [-10.122, 5.55, 16.806], [-10.47, 8.059, 16.922], [-12.514, 6.454, 16.836], [-14.683, 4.986, 16.746], [-12.266, 9.364, 15.598], [-14.819, 7.418, 16.057], [-17.047, 5.957, 16.388], [-17.068, 8.484, 16.817], [-6.718, 5.32, 18.993], [-6.757, 7.857, 19.293], [-9.037, 6.415, 19.284], [-8.872, 9.02, 18.606], [-11.48, 7.217, 19.25], [-13.64, 5.713, 19.254], [-11.322, 4.649, 19.118], [-13.589, 8.306, 18.275], [-15.898, 6.784, 18.914], [-15.826, 4.223, 19.185], [-7.622, 9.108, 21.537], [-7.622, 6.566, 21.537], [-9.904, 5.041, 21.537], [-9.904, 7.583, 21.537], [-12.187, 6.058, 21.537], [-14.469, 4.532, 21.537], [-12.187, 8.6, 21.537], [-14.469, 7.075, 21.537], [-16.752, 5.549, 21.537], [-16.752, 8.092, 21.537], [-6.861, 5.38, 23.907], [-6.861, 7.922, 23.907], [-9.143, 6.397, 23.907], [-9.143, 8.939, 23.907], [-11.426, 7.414, 23.907], [-13.708, 5.888, 23.907], [-11.426, 4.871, 23.907], [-13.708, 8.43, 23.907], [-15.991, 6.905, 23.907], [-15.991, 4.363, 23.907]]}, "structure_relaxed_by_DFT": {"cell_angstrom": [[0.0, 5.084, 0.0], [-11.413, 0.0, 0.0], [0.0, 0.0, 29.407]], "elements": ["O", "Zr", "Zr", "O", "O", "O", "O", "O", "O", "Zr", "Zr", "O", "O", "Zr", "Zr", "O", "O", "O", "O", "O", "O", "Zr", "Zr", "O", "O", "Zr", "Zr", "O", "O", "O", "O", "O", "O", "Zr", "Zr", "O", "O", "Zr", "Zr", "O", "O", "O", "O", "O", "O", "Zr", "Zr", "O", "Zn", "Zn", "Zn", "Zn", "Zn", "Zn", "Zn", "Zn", "Zn", "Zn", "Zn", "Zn", "Zn", "Zn", "Zn", "Zn", "Zn", "Zn", "Zn", "Zn", "Zn", "Zn", "Zn", "Zn", "Zn", "Zn", "Zn", "Zn", "Zn", "Zn", "Zn", "Zn", "Zn", "Zn", "Zn", "Zn", "Zn", "Zn", "Zn", "Zn"], "positions_angstrom": [[-1.14, 0.905, 5.537], [-11.19, 2.089, 6.309], [-5.427, 0.148, 6.143], [-6.975, 1.186, 5.5], [-3.834, 1.357, 6.306], [-3.708, 3.948, 6.546], [-9.582, 0.937, 6.485], [-9.53, 3.463, 6.622], [-6.193, 3.498, 6.89], [-7.883, 2.297, 6.917], [-2.206, 0.11, 7.046], [-0.918, 3.475, 7.254], [-5.745, 0.954, 7.963], [-4.341, 2.63, 7.973], [-9.827, 4.919, 8.22], [-0.275, 0.998, 8.043], [-8.247, 1.211, 8.626], [-8.144, 3.771, 8.846], [-2.832, 1.285, 8.72], [-2.765, 3.809, 9.026], [-10.61, 3.28, 9.332], [-1.084, 2.549, 9.271], [-6.64, 0.007, 9.559], [-5.507, 3.253, 9.575], [-10.086, 0.742, 10.31], [-8.922, 2.503, 10.372], [-3.005, 0.025, 10.625], [-4.893, 0.748, 10.573], [-1.354, 1.289, 10.896], [-1.223, 3.84, 11.166], [-7.369, 1.232, 11.071], [-7.292, 3.761, 11.278], [-3.764, 3.482, 11.809], [-5.623, 2.461, 11.647], [-11.127, 0.046, 11.941], [-9.859, 3.425, 11.979], [-3.103, 0.822, 12.69], [-1.898, 2.583, 12.741], [-7.533, 4.945, 12.916], [-9.303, 0.948, 13.014], [-5.877, 1.017, 13.22], [-5.88, 3.59, 13.379], [-0.358, 1.392, 13.314], [-0.343, 3.876, 13.704], [-8.445, 3.739, 14.27], [-10.092, 2.594, 13.908], [-4.327, 4.73, 13.785], [-2.995, 3.241, 14.309], [-7.951, 9.424, 16.167], [-7.895, 6.89, 16.774], [-10.13, 5.543, 16.733], [-10.283, 8.078, 16.893], [-12.443, 6.609, 16.68], [-14.577, 5.02, 16.719], [-12.196, 9.34, 15.686], [-14.825, 7.473, 16.088], [-16.979, 5.902, 16.454], [-17.093, 8.448, 16.741], [-6.745, 5.3, 18.885], [-6.759, 7.831, 19.086], [-9.058, 6.361, 19.091], [-8.998, 8.933, 18.938], [-11.418, 7.27, 19.092], [-13.611, 5.782, 19.091], [-11.371, 4.71, 18.979], [-13.59, 8.33, 18.302], [-15.868, 6.816, 18.958], [-15.852, 4.272, 19.001], [-7.59, 9.093, 21.304], [-7.59, 6.551, 21.304], [-9.873, 5.026, 21.304], [-9.873, 7.568, 21.304], [-12.156, 6.043, 21.304], [-14.438, 4.517, 21.304], [-12.156, 8.585, 21.304], [-14.438, 7.06, 21.304], [-16.721, 5.534, 21.304], [-16.721, 8.076, 21.304], [-6.83, 5.365, 23.674], [-6.83, 7.907, 23.674], [-9.112, 6.382, 23.674], [-9.112, 8.924, 23.674], [-11.395, 7.398, 23.674], [-13.677, 5.873, 23.674], [-11.395, 4.856, 23.674], [-13.677, 8.415, 23.674], [-15.96, 6.89, 23.674], [-15.96, 4.348, 23.674]]}, "run_times": ["search of a film's placings with PET-MAD (88 atoms): 139 s on 16 vCPUs (AMD EPYC).", "r²SCAN+rVV10 relaxation of a slab, 5 runs (40 to 88 atoms): 49 to 269 s each on 16 vCPUs (AMD EPYC).", "r²SCAN+rVV10 levels of a slab (88 atoms): 41 s on 16 vCPUs (AMD EPYC)."]}